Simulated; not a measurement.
{"formula": "SrPtRhO6", "space_group": "P312", "property": "band gap", "method": {"name": "HSE06, without phonons or spin–orbit coupling", "program": "dft", "known_error": "In our one test on a magnet of a 4d or 5d metal HSE06's gap was about 2 eV wider than the measured one, and in 44 magnetic insulators of 3d metals it missed by 0.7 eV on average."}, "notes": ["Whether the gap is direct is judged in the zone of the magnetic cell, which is twice as large as the crystal's primitive cell and folds its bands.", "HSE06 with spin–orbit coupling isn't set up here for magnets.", "Spin–orbit coupling, which is left out, may change this gap.", "The remaining notes are on the crystal's structure and ground state.", "The ground state's two gaps alone don't show whether spin–orbit coupling has inverted the bands.", "The magnetic orders were compared without spin–orbit coupling, which is strong on Rh, and can change which is lowest.", "r²SCAN can choose the wrong magnetic order, or give one to a crystal that really has none."], "caution": "Some of these results are doubtful; see the notes after them.", "structure": {"cell": {"a": 5.207, "c": 5.342}, "sites": [["Sr", "1a", 0, 0, 0], ["Pt", "1d", "1/3", "2/3", 0.5], ["Rh", "1f", "2/3", "1/3", 0.5], ["O", "6l", 0.3732, 0.004, 0.3004]], "relaxed_in": "r²SCAN", "starting_structure": "a calculated one from the Alexandria database"}, "values": {"band_gap_eV": 0.57, "gap_type": "indirect", "least_direct_gap_eV": 0.7, "band_gap_with_spin_orbit_eV": null}, "ground_state": {"method": "r²SCAN", "program": "dft", "energy_above_hull_meV_per_atom": 47, "band_gap_eV": 0.11, "band_gap_with_spin_orbit_eV": 0.1, "magnetic_order": "antiferromagnetic"}, "notes_on_the_results": {"notes": ["HSE06 can hold up moments and open a false gap in a compound of a 4d or 5d metal that is really a metal, as many ruthenates and molybdates are."]}, "run_times": {"this_property": ["HSE06 single point with band energies, 2 runs (18 atoms, 32 k-points, spin-polarised): 68 s (bands at 4 k-points) and 2.2 min (bands at 20 k-points) on 16 vCPUs (AMD EPYC).", "PBEsol+U single point, 7 runs (18 atoms, 12 k-points, spin-polarised): 9 to 11 s each on 4 vCPUs (AMD EPYC), summing to 69 s.", "PBEsol+U search for the lowest filling of the orbitals (18 atoms, 12 k-points, spin-polarised, light settings): 52 s on 4 vCPUs (AMD EPYC).", "HSE06 single point with band energies (18 atoms, 32 k-points, bands at 4 k-points, spin-polarised): 2.6 min on 16 vCPUs (AMD EPYC).", "Together these used 1.7 vCPU-hours."]}}